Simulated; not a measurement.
{"material": "amorphous GaYO₃ on 3C-SiC", "family": "amorphous insulators on silicon, germanium and other cubic channels", "design": {"channel": "3C-SiC", "host": "Ga", "guest": "Y", "share": 0.5, "nitrogen": 0}, "what": "one periodic stack of amorphous GaYO₃ and 3C-SiC(001), with two interfaces", "formula": "Ga17Y17C60O71Si70", "method": "A stack is periodic, with two abrupt interfaces on 3C-SiC(001), and has no native oxide, interlayer, hydrogen or fixed charge. Both of the channel's faces end in Si. The insulator has just enough extra anions to take the electrons of the faces' cut bonds. The insulator was melted and quenched between the faces by the learned potential PET-MAD, with every mass set to 25 u, under restraints that keep the channel whole, its back bonds free of anions, the anions apart and the film unpolarised. Then r²SCAN relaxed it for up to about eight steps at one k-point, with the channel's inner planes held, and lined up the two sides by the potentials at their atoms. The insulator's edges are medians over 6 cells of the glass alone, which PET-MAD quenched and r²SCAN relaxed. They are from PBE0 with 1/ε∞ of exact exchange, in one snapshot of PET-MAD's zero-point and 300 K vibrations. The channel's edges are HSE06's at r²SCAN's lattice, with the valence edge raised as spin–orbit coupling raises r²SCAN's. The code is our DFT code, but for the channel's lattice and spin–orbit shift and the glass's ε∞, which are VASP's.", "check_against_measurements": {"summary": "This method failed its check, against internal photoemission from one group on 12 channels and photoemission from seven groups on silicon. Between channels, a change in the insulator's conduction edge over the channel's valence edge was 0.68 eV off (root mean square), where 0.5 was allowed and predicting no change gives 0.70. A change of insulator was 0.69 eV off for electrons, against 0.64, and 0.87 for holes, against 0.92. Without silica, both were about twice as far off as predicting no change. Against internal photoemission, the conduction edges of insulators other than silica lay 0.5 eV too low on silicon, on average, and 0.5 eV too high on germanium. Barriers for holes were 0.7 eV too high on average, and Al₂O₃'s and HfO₂'s on silicon 0.9 to 2.3 eV too high. Nine of the alloy channels weren't compared, SiGe among them. The channel's gap, which the barrier for electrons subtracts, is unchecked, as are the density, the permittivity and the bonds.", "properties": {}}, "caveats": ["The potential feels no long-range field, and it sets where the ions near the interface end up, and so the interface's dipole. Melting eight pairs again in r²SCAN moved their mean barriers by up to 0.7 eV, and the standard errors leave that out.", "A stack has a gap if r²SCAN gives it over 0.3 eV at its one k-point. The others are averaged in, and the mean is unsound if they are the majority.", "By our own rule, a cell is partly crystallised if its cations' strongest Bragg peak is over half a perfect crystal's. Glassy ones have 0.15 to 0.4 of it, and some lie between.", "The hybrid's gaps of these glasses can miss those of real films by about 2 eV either way. Silica's is 9.9 eV against a measured 8.9 (Afanas'ev and Stesmans, 2000)."], "this_stack": {"electron_barrier_ev": 1.862, "hole_barrier_ev": 1.339, "r2scan_gap_at_one_k_point_ev": 2.492}, "mean_of_all_stacks": {"electron_barrier_ev": 1.646, "hole_barrier_ev": 1.557, "percent_with_a_gap": 100.0}, "partly_crystallised": false, "strongest_bragg_peak_of_the_cations": 0.318, "mean_atom_of_the_channel_faces": {"bonds_to_insulator_anions": 2.0, "bonds_to_insulator_cations": 0.0, "bonds_along_the_face": 0.0, "share_with_under_four_bonds": 0.0}, "largest_force_left_ev_angstrom": 0.081, "quench_ps": 14.1, "structure_from_learned_potential": {"lattice_angstrom": [[8.708, 4.354, 0.0], [-4.354, 8.708, 0.0], [0.0, 0.0, 29.611]], "sites_fractional": [["Si", 0.9914, 0.9976, 0.4339], ["Si", 0.2651, 0.0997, 0.4477], ["Si", 0.1796, 0.3997, 0.444], ["Si", 0.5353, 0.511, 0.4509], ["Si", 0.3695, 0.8019, 0.4457], ["Si", 0.7215, 0.8976, 0.44], ["Si", 0.6246, 0.2013, 0.4454], ["Si", 0.904, 0.3015, 0.4341], ["Si", 0.8162, 0.6037, 0.4348], ["Si", 0.0865, 0.6946, 0.4342], ["C", 0.2452, 0.2507, 0.4078], ["C", 0.3427, 0.9555, 0.4091], ["C", 0.4525, 0.6528, 0.4117], ["C", 0.5524, 0.3511, 0.4108], ["C", 0.6508, 0.0483, 0.4067], ["C", 0.7563, 0.7521, 0.4012], ["C", 0.8535, 0.4506, 0.4], ["C", 0.9495, 0.1497, 0.4], ["C", 0.0461, 0.8484, 0.4004], ["C", 0.1474, 0.5449, 0.4026], ["Si", 0.1024, 0.2011, 0.3665], ["Si", 0.2002, 0.9013, 0.367], ["Si", 0.3029, 0.5978, 0.3694], ["Si", 0.3999, 0.3001, 0.3712], ["Si", 0.4973, 0.001, 0.3701], ["Si", 0.5988, 0.7019, 0.3689], ["Si", 0.6978, 0.4002, 0.3676], ["Si", 0.797, 0.0991, 0.3661], ["Si", 0.8996, 0.7999, 0.3642], ["Si", 0.002, 0.4989, 0.3649], ["C", 0.15, 0.05, 0.3308], ["C", 0.45, 0.15, 0.3308], ["C", 0.35, 0.45, 0.3308], ["C", 0.65, 0.55, 0.3308], ["C", 0.55, 0.85, 0.3308], ["C", 0.85, 0.95, 0.3308], ["C", 0.75, 0.25, 0.3308], ["C", 0.05, 0.35, 0.3308], ["C", 0.95, 0.65, 0.3308], ["C", 0.25, 0.75, 0.3308], ["Si", 0.0, 0.0, 0.2941], ["Si", 0.3, 0.1, 0.2941], ["Si", 0.2, 0.4, 0.2941], ["Si", 0.5, 0.5, 0.2941], ["Si", 0.4, 0.8, 0.2941], ["Si", 0.7, 0.9, 0.2941], ["Si", 0.6, 0.2, 0.2941], ["Si", 0.9, 0.3, 0.2941], ["Si", 0.8, 0.6, 0.2941], ["Si", 0.1, 0.7, 0.2941], ["C", 0.25, 0.25, 0.2573], ["C", 0.35, 0.95, 0.2573], ["C", 0.45, 0.65, 0.2573], ["C", 0.55, 0.35, 0.2573], ["C", 0.65, 0.05, 0.2573], ["C", 0.75, 0.75, 0.2573], ["C", 0.85, 0.45, 0.2573], ["C", 0.95, 0.15, 0.2573], ["C", 0.05, 0.85, 0.2573], ["C", 0.15, 0.55, 0.2573], ["Si", 0.1, 0.2, 0.2206], ["Si", 0.2, 0.9, 0.2206], ["Si", 0.3, 0.6, 0.2206], ["Si", 0.4, 0.3, 0.2206], ["Si", 0.5, 1.0, 0.2206], ["Si", 0.6, 0.7, 0.2206], ["Si", 0.7, 0.4, 0.2206], ["Si", 0.8, 0.1, 0.2206], ["Si", 0.9, 0.8, 0.2206], ["Si", 1.0, 0.5, 0.2206], ["C", 0.15, 0.05, 0.1838], ["C", 0.45, 0.15, 0.1838], ["C", 0.35, 0.45, 0.1838], ["C", 0.65, 0.55, 0.1838], ["C", 0.55, 0.85, 0.1838], ["C", 0.85, 0.95, 0.1838], ["C", 0.75, 0.25, 0.1838], ["C", 0.05, 0.35, 0.1838], ["C", 0.95, 0.65, 0.1838], ["C", 0.25, 0.75, 0.1838], ["Si", 0.0, 0.0, 0.147], ["Si", 0.3, 0.1, 0.147], ["Si", 0.2, 0.4, 0.147], ["Si", 0.5, 0.5, 0.147], ["Si", 0.4, 0.8, 0.147], ["Si", 0.7, 0.9, 0.147], ["Si", 0.6, 0.2, 0.147], ["Si", 0.9, 0.3, 0.147], ["Si", 0.8, 0.6, 0.147], ["Si", 0.1, 0.7, 0.147], ["C", 0.25, 0.25, 0.1103], ["C", 0.35, 0.95, 0.1103], ["C", 0.45, 0.65, 0.1103], ["C", 0.55, 0.35, 0.1103], ["C", 0.65, 0.05, 0.1103], ["C", 0.75, 0.75, 0.1103], ["C", 0.85, 0.45, 0.1103], ["C", 0.95, 0.15, 0.1103], ["C", 0.05, 0.85, 0.1103], ["C", 0.15, 0.55, 0.1103], ["Si", 0.1, 0.1991, 0.075], ["Si", 0.1997, 0.901, 0.0751], ["Si", 0.2993, 0.6021, 0.0739], ["Si", 0.4019, 0.3051, 0.0725], ["Si", 0.4979, 0.0071, 0.075], ["Si", 0.5972, 0.6996, 0.0728], ["Si", 0.6986, 0.4013, 0.0694], ["Si", 0.8007, 0.1025, 0.0735], ["Si", 0.9004, 0.795, 0.0747], ["Si", 0.9964, 0.4971, 0.0728], ["C", 0.1502, 0.0494, 0.0386], ["C", 0.4518, 0.1557, 0.0352], ["C", 0.3475, 0.4556, 0.0351], ["C", 0.6423, 0.5515, 0.0297], ["C", 0.5445, 0.8582, 0.0401], ["C", 0.8535, 0.9468, 0.0404], ["C", 0.7522, 0.2503, 0.0308], ["C", 0.0497, 0.3445, 0.0379], ["C", 0.9436, 0.6459, 0.0345], ["C", 0.2487, 0.7543, 0.0377], ["Si", 0.0039, 0.9836, 0.0039], ["Si", 0.2948, 0.1097, 0.0027], ["Si", 0.1943, 0.4012, 0.0018], ["Si", 0.4736, 0.5312, 0.9927], ["Si", 0.3937, 0.8247, 0.0031], ["Si", 0.6994, 0.9029, 0.0083], ["Si", 0.6038, 0.1813, 0.9941], ["Si", 0.919, 0.274, 0.9966], ["Si", 0.7897, 0.6198, 0.9929], ["Si", 0.1004, 0.6981, 0.0027], ["O", 0.0019, 0.0846, 0.7147], ["O", 0.9667, 0.2464, 0.5493], ["Ga", 0.2989, 0.1825, 0.6486], ["Ga", 0.9745, 0.4646, 0.6965], ["O", 0.0714, 0.0323, 0.8822], ["Ga", 0.5135, 0.5179, 0.8097], ["O", 0.6287, 0.8866, 0.6583], ["O", 0.4155, 0.1014, 0.8638], ["O", 0.9205, 0.8137, 0.6387], ["O", 0.9217, 0.9636, 0.8035], ["O", 0.2888, 0.0112, 0.6738], ["O", 0.2052, 0.8683, 0.5828], ["O", 0.9954, 0.6474, 0.8211], ["O", 0.9516, 0.6516, 0.4638], ["Y", 0.0717, 0.2517, 0.9008], ["O", 0.5705, 0.6563, 0.7659], ["O", 0.3991, 0.8464, 0.4976], ["O", 0.6936, 0.551, 0.4657], ["O", 0.7119, 0.5693, 0.8435], ["O", 0.8023, 0.5694, 0.9413], ["Y", 0.399, 0.889, 0.6239], ["Ga", 0.3183, 0.5564, 0.9009], ["O", 0.835, 0.8098, 0.8786], ["Ga", 0.7763, 0.9283, 0.6156], ["Ga", 0.8866, 0.9902, 0.8649], ["O", 0.4658, 0.9563, 0.7417], ["O", 0.6139, 0.8892, 0.8198], ["O", 0.8003, 0.852, 0.7299], ["Ga", 0.9432, 0.7659, 0.6984], ["O", 0.9239, 0.3651, 0.86], ["Y", 0.6362, 0.7182, 0.9004], ["O", 0.3021, 0.1719, 0.7729], ["O", 0.8152, 0.5786, 0.5838], ["O", 0.1809, 0.4377, 0.8856], ["O", 0.8585, 0.9639, 0.4648], ["Y", 0.3153, 0.5196, 0.6517], ["Y", 0.5245, 0.123, 0.8011], ["O", 0.9507, 0.3597, 0.9523], ["O", 0.507, 0.8942, 0.9105], ["O", 0.2187, 0.7351, 0.4642], ["Y", 0.1301, 0.0859, 0.5576], ["O", 0.2963, 0.832, 0.8024], ["Ga", 0.8561, 0.0281, 0.7506], ["Ga", 0.4805, 0.8164, 0.7854], ["O", 0.3553, 0.4689, 0.5827], ["O", 0.4407, 0.4701, 0.9433], ["Ga", 0.2585, 0.3373, 0.7492], ["O", 0.0324, 0.3463, 0.4642], ["Ga", 0.5901, 0.0333, 0.6996], ["Y", 0.6131, 0.5355, 0.5754], ["Y", 0.1697, 0.6338, 0.7816], ["O", 0.8009, 0.1123, 0.6296], ["Y", 0.9844, 0.4469, 0.5875], ["Y", 0.6253, 0.6722, 0.6925], ["Ga", 0.9565, 0.1679, 0.6605], ["O", 0.3484, 0.483, 0.7778], ["Y", 0.9929, 0.5894, 0.8905], ["O", 0.6661, 0.0317, 0.9769], ["Ga", 0.7506, 0.3814, 0.8463], ["O", 0.638, 0.9711, 0.5709], ["O", 0.0876, 0.5245, 0.6504], ["O", 0.4491, 0.6169, 0.8593], ["O", 0.5889, 0.4819, 0.6514], ["O", 0.7352, 0.775, 0.9763], ["O", 0.0497, 0.8417, 0.9761], ["O", 0.7342, 0.1127, 0.8708], ["O", 0.4878, 0.7284, 0.5716], ["O", 0.1172, 0.0322, 0.4671], ["O", 0.5325, 0.1758, 0.6638], ["Ga", 0.664, 0.2987, 0.6433], ["O", 0.5581, 0.227, 0.9444], ["O", 0.4473, 0.6941, 0.9742], ["O", 0.2024, 0.7111, 0.901], ["O", 0.9274, 0.9474, 0.5644], ["O", 0.7772, 0.2538, 0.4661], ["O", 0.697, 0.1227, 0.7429], ["O", 0.1484, 0.5515, 0.9763], ["O", 0.4088, 0.711, 0.6701], ["O", 0.2583, 0.4449, 0.4883], ["O", 0.6503, 0.8219, 0.4809], ["O", 0.2365, 0.2506, 0.9737], ["Ga", 0.5572, 0.8565, 0.5316], ["Y", 0.4215, 0.288, 0.5389], ["O", 0.6404, 0.3042, 0.5779], ["O", 0.5956, 0.3422, 0.8146], ["O", 0.3429, 0.1393, 0.589], ["O", 0.3356, 0.9649, 0.9751], ["Y", 0.8023, 0.7498, 0.8022], ["Ga", 0.0274, 0.7916, 0.5845], ["Ga", 0.5683, 0.0751, 0.9025], ["O", 0.0915, 0.4349, 0.745], ["O", 0.3018, 0.1493, 0.4979], ["O", 0.8622, 0.3395, 0.6639], ["O", 0.1056, 0.7781, 0.7281], ["Y", 0.2941, 0.6358, 0.534], ["O", 0.0856, 0.63, 0.5587], ["O", 0.9602, 0.1178, 0.974], ["O", 0.4937, 0.4971, 0.5042], ["Y", 0.2177, 0.9818, 0.7408], ["Y", 0.7737, 0.1462, 0.5435], ["Y", 0.2842, 0.9108, 0.8784], ["O", 0.3037, 0.3284, 0.6881], ["O", 0.1092, 0.199, 0.6266], ["O", 0.8515, 0.6005, 0.7113], ["O", 0.5679, 0.1599, 0.4944]]}, "structure_after_r2scan": {"lattice_angstrom": [[8.708, 4.354, 0.0], [-4.354, 8.708, 0.0], [0.0, 0.0, 29.611]], "sites_fractional": [["Si", 0.994, 0.9987, 0.4343], ["Si", 0.2683, 0.1002, 0.4478], ["Si", 0.1811, 0.4013, 0.4428], ["Si", 0.5355, 0.5034, 0.4514], ["Si", 0.3713, 0.7997, 0.4466], ["Si", 0.7239, 0.8977, 0.4395], ["Si", 0.6287, 0.1971, 0.4457], ["Si", 0.9064, 0.3022, 0.4344], ["Si", 0.8158, 0.6041, 0.435], ["Si", 0.0875, 0.6952, 0.4348], ["C", 0.2464, 0.2506, 0.4076], ["C", 0.345, 0.9545, 0.4096], ["C", 0.4524, 0.6502, 0.4123], ["C", 0.5543, 0.3473, 0.411], ["C", 0.6534, 0.0475, 0.4062], ["C", 0.7577, 0.752, 0.4009], ["C", 0.854, 0.4506, 0.4003], ["C", 0.9507, 0.1501, 0.4002], ["C", 0.0467, 0.849, 0.4007], ["C", 0.1467, 0.5465, 0.4022], ["Si", 0.103, 0.2012, 0.3667], ["Si", 0.2011, 0.9013, 0.3676], ["Si", 0.303, 0.598, 0.3696], ["Si", 0.401, 0.2994, 0.3713], ["Si", 0.4984, 0.0006, 0.3702], ["Si", 0.599, 0.7012, 0.3694], ["Si", 0.6986, 0.3996, 0.368], ["Si", 0.7987, 0.0993, 0.3662], ["Si", 0.9007, 0.8002, 0.3643], ["Si", 0.0018, 0.4992, 0.365], ["C", 0.15, 0.05, 0.3308], ["C", 0.45, 0.15, 0.3308], ["C", 0.35, 0.45, 0.3308], ["C", 0.65, 0.55, 0.3308], ["C", 0.55, 0.85, 0.3308], ["C", 0.85, 0.95, 0.3308], ["C", 0.75, 0.25, 0.3308], ["C", 0.05, 0.35, 0.3308], ["C", 0.95, 0.65, 0.3308], ["C", 0.25, 0.75, 0.3308], ["Si", 0.0, 0.0, 0.2941], ["Si", 0.3, 0.1, 0.2941], ["Si", 0.2, 0.4, 0.2941], ["Si", 0.5, 0.5, 0.2941], ["Si", 0.4, 0.8, 0.2941], ["Si", 0.7, 0.9, 0.2941], ["Si", 0.6, 0.2, 0.2941], ["Si", 0.9, 0.3, 0.2941], ["Si", 0.8, 0.6, 0.2941], ["Si", 0.1, 0.7, 0.2941], ["C", 0.25, 0.25, 0.2573], ["C", 0.35, 0.95, 0.2573], ["C", 0.45, 0.65, 0.2573], ["C", 0.55, 0.35, 0.2573], ["C", 0.65, 0.05, 0.2573], ["C", 0.75, 0.75, 0.2573], ["C", 0.85, 0.45, 0.2573], ["C", 0.95, 0.15, 0.2573], ["C", 0.05, 0.85, 0.2573], ["C", 0.15, 0.55, 0.2573], ["Si", 0.1, 0.2, 0.2206], ["Si", 0.2, 0.9, 0.2206], ["Si", 0.3, 0.6, 0.2206], ["Si", 0.4, 0.3, 0.2206], ["Si", 0.5, 1.0, 0.2206], ["Si", 0.6, 0.7, 0.2206], ["Si", 0.7, 0.4, 0.2206], ["Si", 0.8, 0.1, 0.2206], ["Si", 0.9, 0.8, 0.2206], ["Si", 1.0, 0.5, 0.2206], ["C", 0.15, 0.05, 0.1838], ["C", 0.45, 0.15, 0.1838], ["C", 0.35, 0.45, 0.1838], ["C", 0.65, 0.55, 0.1838], ["C", 0.55, 0.85, 0.1838], ["C", 0.85, 0.95, 0.1838], ["C", 0.75, 0.25, 0.1838], ["C", 0.05, 0.35, 0.1838], ["C", 0.95, 0.65, 0.1838], ["C", 0.25, 0.75, 0.1838], ["Si", 0.0, 0.0, 0.147], ["Si", 0.3, 0.1, 0.147], ["Si", 0.2, 0.4, 0.147], ["Si", 0.5, 0.5, 0.147], ["Si", 0.4, 0.8, 0.147], ["Si", 0.7, 0.9, 0.147], ["Si", 0.6, 0.2, 0.147], ["Si", 0.9, 0.3, 0.147], ["Si", 0.8, 0.6, 0.147], ["Si", 0.1, 0.7, 0.147], ["C", 0.25, 0.25, 0.1103], ["C", 0.35, 0.95, 0.1103], ["C", 0.45, 0.65, 0.1103], ["C", 0.55, 0.35, 0.1103], ["C", 0.65, 0.05, 0.1103], ["C", 0.75, 0.75, 0.1103], ["C", 0.85, 0.45, 0.1103], ["C", 0.95, 0.15, 0.1103], ["C", 0.05, 0.85, 0.1103], ["C", 0.15, 0.55, 0.1103], ["Si", 0.1003, 0.1989, 0.0747], ["Si", 0.1999, 0.9007, 0.0751], ["Si", 0.2996, 0.6012, 0.0737], ["Si", 0.4022, 0.3041, 0.0722], ["Si", 0.4989, 0.0061, 0.0746], ["Si", 0.5977, 0.6988, 0.0728], ["Si", 0.6993, 0.4008, 0.0691], ["Si", 0.8009, 0.102, 0.0728], ["Si", 0.9005, 0.7947, 0.0746], ["Si", 0.9969, 0.4967, 0.0727], ["C", 0.1507, 0.0485, 0.0387], ["C", 0.4533, 0.1545, 0.0348], ["C", 0.3476, 0.4543, 0.0352], ["C", 0.6436, 0.5513, 0.0306], ["C", 0.5459, 0.8564, 0.0401], ["C", 0.854, 0.9456, 0.0403], ["C", 0.7527, 0.2506, 0.0299], ["C", 0.0499, 0.3442, 0.0379], ["C", 0.9441, 0.6454, 0.035], ["C", 0.2489, 0.754, 0.0384], ["Si", 0.0046, 0.983, 0.0041], ["Si", 0.2964, 0.1067, 0.0029], ["Si", 0.1942, 0.4001, 0.0015], ["Si", 0.4774, 0.5288, 0.994], ["Si", 0.3948, 0.8216, 0.0035], ["Si", 0.7008, 0.8988, 0.0079], ["Si", 0.6045, 0.1794, 0.9926], ["Si", 0.9211, 0.275, 0.9959], ["Si", 0.7909, 0.6169, 0.9934], ["Si", 0.1009, 0.6981, 0.0036], ["O", 0.0219, 0.0641, 0.7168], ["O", 0.9801, 0.2294, 0.5515], ["Ga", 0.3156, 0.158, 0.6506], ["Ga", 0.9905, 0.448, 0.6978], ["O", 0.0976, 0.0135, 0.8853], ["Ga", 0.533, 0.5003, 0.8088], ["O", 0.6488, 0.8643, 0.6589], ["O", 0.4481, 0.0785, 0.8598], ["O", 0.9406, 0.7988, 0.6403], ["O", 0.9465, 0.9404, 0.8061], ["O", 0.3105, 0.9866, 0.6758], ["O", 0.2227, 0.8521, 0.5835], ["O", 0.0193, 0.6153, 0.8227], ["O", 0.9515, 0.6517, 0.4638], ["Y", 0.0791, 0.2334, 0.9026], ["O", 0.5796, 0.6346, 0.7637], ["O", 0.4052, 0.8362, 0.499], ["O", 0.6916, 0.554, 0.4656], ["O", 0.7294, 0.551, 0.8412], ["O", 0.8071, 0.5602, 0.9429], ["Y", 0.4203, 0.8705, 0.6246], ["Ga", 0.3359, 0.5373, 0.9008], ["O", 0.8717, 0.7778, 0.8804], ["Ga", 0.7944, 0.9113, 0.616], ["Ga", 0.9158, 0.9603, 0.8683], ["O", 0.4929, 0.9379, 0.7452], ["O", 0.6447, 0.8334, 0.8273], ["O", 0.8206, 0.8365, 0.7317], ["Ga", 0.9615, 0.7481, 0.6999], ["O", 0.9414, 0.3455, 0.8595], ["Y", 0.6545, 0.7102, 0.8959], ["O", 0.3082, 0.151, 0.7721], ["O", 0.8242, 0.5621, 0.5868], ["O", 0.197, 0.4161, 0.8899], ["O", 0.8604, 0.9652, 0.4653], ["Y", 0.3303, 0.4995, 0.6523], ["Y", 0.524, 0.1253, 0.7957], ["O", 0.9625, 0.3581, 0.9516], ["O", 0.5195, 0.8798, 0.9127], ["O", 0.2185, 0.7371, 0.4652], ["Y", 0.1452, 0.0702, 0.5593], ["O", 0.3196, 0.8148, 0.8035], ["Ga", 0.878, 0.0102, 0.7541], ["Ga", 0.5069, 0.7978, 0.7886], ["O", 0.3665, 0.4523, 0.5828], ["O", 0.4574, 0.4626, 0.9448], ["Ga", 0.2682, 0.3176, 0.7487], ["O", 0.0356, 0.3466, 0.4644], ["Ga", 0.6178, 0.0085, 0.7014], ["Y", 0.6234, 0.517, 0.5763], ["Y", 0.1967, 0.6132, 0.7855], ["O", 0.8161, 0.0935, 0.6327], ["Y", 0.9949, 0.4328, 0.5889], ["Y", 0.6422, 0.6489, 0.6923], ["Ga", 0.9733, 0.1485, 0.6629], ["O", 0.3656, 0.4536, 0.7793], ["Y", 0.009, 0.5703, 0.8939], ["O", 0.6686, 0.029, 0.9774], ["Ga", 0.7723, 0.3685, 0.8436], ["O", 0.654, 0.9554, 0.5717], ["O", 0.1028, 0.5062, 0.6513], ["O", 0.4648, 0.5944, 0.8586], ["O", 0.6023, 0.4571, 0.6519], ["O", 0.7386, 0.7715, 0.9759], ["O", 0.0514, 0.8409, 0.9767], ["O", 0.7691, 0.0802, 0.8786], ["O", 0.5032, 0.7123, 0.5708], ["O", 0.1202, 0.0338, 0.4674], ["O", 0.5524, 0.1515, 0.6667], ["Ga", 0.6808, 0.2743, 0.6442], ["O", 0.5618, 0.2156, 0.9416], ["O", 0.4425, 0.6878, 0.9757], ["O", 0.2208, 0.6932, 0.8992], ["O", 0.9425, 0.9315, 0.5658], ["O", 0.7799, 0.2543, 0.4666], ["O", 0.7177, 0.103, 0.7459], ["O", 0.1479, 0.5522, 0.9769], ["O", 0.4273, 0.6902, 0.6686], ["O", 0.2639, 0.4526, 0.4853], ["O", 0.654, 0.8211, 0.4801], ["O", 0.2389, 0.2477, 0.9746], ["Ga", 0.5662, 0.8462, 0.5317], ["Y", 0.4387, 0.2677, 0.5415], ["O", 0.6562, 0.2837, 0.5787], ["O", 0.6177, 0.3251, 0.8131], ["O", 0.3604, 0.1189, 0.5907], ["O", 0.3378, 0.9617, 0.9753], ["Y", 0.8351, 0.7241, 0.8018], ["Ga", 0.0456, 0.777, 0.5864], ["Ga", 0.5919, 0.0573, 0.9024], ["O", 0.1076, 0.419, 0.7458], ["O", 0.3092, 0.1467, 0.4981], ["O", 0.8807, 0.3211, 0.6654], ["O", 0.1224, 0.7528, 0.731], ["Y", 0.3043, 0.6233, 0.5341], ["O", 0.0971, 0.6145, 0.5602], ["O", 0.9625, 0.1172, 0.974], ["O", 0.5019, 0.4742, 0.5048], ["Y", 0.2353, 0.9548, 0.7419], ["Y", 0.789, 0.1287, 0.5424], ["Y", 0.3045, 0.894, 0.8797], ["O", 0.3205, 0.3071, 0.6884], ["O", 0.1265, 0.1718, 0.6287], ["O", 0.8675, 0.5836, 0.713], ["O", 0.5773, 0.1455, 0.4945]]}, "definitions": "The barrier for holes is the channel's valence edge less the insulator's, and that for electrons is the insulator's conduction edge less the channel's. By our own rule, the glass's valence edge passes over one filled level for every 20 anions, which in oxides usually puts it 0.2 to 0.7 eV under the highest, and with nitrogen can put it further. Its conduction edge passes over up to as many empty levels that are spread over fewer than ten atoms.", "run_times": ["r²SCAN and HSE06 on the channel's crystal in our DFT code (8 atoms): 9 s on 16 vCPUs (AMD EPYC).", "melt, quench and vibrations of the glass with PET-MAD, 6 runs (110 atoms): 2,255 to 2,352 s each on 4 vCPUs (AMD EPYC).", "r²SCAN relaxation of the glass in our DFT code, 6 runs (110 atoms): 158 to 882 s each on 16 vCPUs (AMD EPYC, Intel Xeon).", "levels of the glass in our DFT code, once with HSE06 and twice with dielectric-dependent PBE0, 6 runs (110 atoms): 280 to 1,529 s each on 16 vCPUs (AMD EPYC, Intel Xeon).", "melt and quench of the insulator on the channel with PET-MAD, 10 runs (235 atoms): 532 to 2,068 s each on 16 vCPUs (AMD EPYC, Intel Xeon).", "r²SCAN relaxation of the stack in our DFT code, 10 runs (235 atoms): 98 to 202 s each on 16 vCPUs (AMD EPYC, Intel Xeon)."]}